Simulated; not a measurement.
{"formula": "AgPdCrO4", "space_group": "Imma", "property": "lattice thermal conductivity", "of": {"temperature_K": 600}, "method": {"name": "the phonons' Boltzmann equation with three-phonon, four-phonon and isotope scattering but none by spins, and wave-like tunnelling between branches, on forces from r²SCAN+U", "program": "The DFT code, phono3py 4.13 and FourPhonon 1.3, with our own scripts for the force constants", "known_error": "In our test of r²SCAN near 300 K on 44 crystals that are bonded in three dimensions, it lay typically 13% above single crystals' measured values and 50% above polycrystals', and one in ten was off by a factor of 2. None of those was a metal or a magnet, or held hydrogen."}, "notes": ["The crystal is taken as perfectly ordered, and any mixing of its elements on one kind of site, as in a solid solution, would usually lower the conductivity, and greatly if their masses differ widely.", "The conductivity is a mean over directions, for the perfect lattice as it is at 0 K, whether or not that survives to this temperature.", "The force constants were fitted to the forces in 50 randomly displaced supercells, with Born charges found by perturbation theory with PBEsol+U, on the crystal as relaxed in that, with a U of 2.8 eV on Cr.", "The forces are those of the antiferromagnetic state that was calculated, at 0 K. Heat that the spins carry is left out, and so is their scattering of phonons. That scattering would lower the lattice's part, above all where the spins are disordered. In our test at 300 K, MnF₂, MnO and MnTe, and NiO and Fe₂O₃ with a U, came out at 0.7 to 1.4 times their measured conductivities, but Cr₂O₃ at 3.4 times.", "The strongest bonds set the cubic forces' share, which says little of a loosely held atom.", "The carriers' medians are weighted by the heat that each mode carries, and that of the free path needn't be the product of the other two. These medians follow whichever modes still carry the heat, so more scattering can raise them.", "Branches are counted from the lowest at each wavevector.", "The phonons' mesh has 630 wavevectors, and a listed mode's share of the heat is that of all its equivalent wavevectors together. The modes nearest Γ also stand for the longer waves that the mesh misses, so their shares, and those of the lowest frequencies, depend on the mesh.", "Tunnelling between branches is in the conductivity, and is left out of the shares of the heat and of the medians.", "The heat capacity and the diffusivity too are the vibrations' alone.", "Wavevectors q are in the reciprocal axes of the conventional cell.", "The remaining notes are on the crystal's structure and ground state.", "In our tests on oxides, the gap in r²SCAN with a U missed measured ones by 0.5 eV on average, and was about as often too wide as too narrow.", "r²SCAN+U can choose the wrong magnetic order, or give one to a crystal that really has none."], "structure": {"cell": {"a": 6.046, "b": 6.339, "c": 8.677}, "sites": [["Ag", "4e", 0, 0.25, 0.6401], ["Pd", "4a", 0, 0, 0], ["Cr", "4c", 0.25, 0.25, 0.25], ["O", "8h", 0, 0.0469, 0.2324], ["O", "8i", 0.2133, 0.25, 0.0203]], "relaxed_in": "r²SCAN+U (U = 1 eV on Cr)", "starting_structure": "a calculated one from the Alexandria database"}, "values": {"conductivity_W_per_m_K": 3.4, "conductivity_by_axis_W_per_m_K": {"a": 3.4, "b": 3.8, "c": 2.9}, "isotopically_pure_conductivity_W_per_m_K": 3.4, "conductivity_in_100_nm_grains_W_per_m_K": 2.8, "conductivity_by_axis_within_one_100_nm_grain_W_per_m_K": {"a": 2.9, "b": 3.2, "c": 2.4}, "frequency_below_which_heat_is_carried_in_100_nm_grains_cm-1": {"50%": 162, "90%": 341}, "percent_of_heat_by_the_lowest_three_branches_in_100_nm_grains": 40, "lattice_thermal_diffusivity_mm2_per_s": 1.0, "isochoric_heat_capacity_MJ_per_m3_K": 3.24, "heat_carriers": {"median_free_path_nm": 5.0, "median_speed_km_per_s": 2.3, "median_lifetime_ps": 2.2, "percent_of_heat_capacity_that_carries_half_the_heat": 3.2}, "frequency_below_which_heat_is_carried_cm-1": {"50%": 100, "90%": 309}, "percent_of_heat_by_frequency_cm-1": {"0 to 50": 32, "50 to 100": 18, "100 to 150": 5, "150 to 200": 12, "200 to 250": 13, "250 to 300": 9, "300 to 350": 3, "350 to 400": 3, "400 to 450": 1, "over 450": 4}, "percent_of_heat_by_branch": {"1": 15, "2": 17, "3": 17, "4": 1, "5": 1, "6": 0, "7 to 42": 49}, "modes_that_carry_the_most_heat": [{"branch": 3, "at": "q = (1/9, 0, 0)", "equivalent_wavevectors": 2, "frequency_cm-1": 33, "speed_km_per_s": 5.1, "lifetime_ps": 31, "percent_of_heat": 3.2}, {"branch": 3, "at": "q = (0, 0, 1/5)", "equivalent_wavevectors": 2, "frequency_cm-1": 42, "speed_km_per_s": 5.2, "lifetime_ps": 21, "percent_of_heat": 3.1}, {"branch": 3, "at": "q = (0, 1/7, 0)", "equivalent_wavevectors": 2, "frequency_cm-1": 46, "speed_km_per_s": 5.7, "lifetime_ps": 14, "percent_of_heat": 2.4}, {"branch": 3, "at": "q = (1/9, 1/7, 0)", "equivalent_wavevectors": 4, "frequency_cm-1": 54, "speed_km_per_s": 5.3, "lifetime_ps": 9.8, "percent_of_heat": 2.3}, {"branch": 3, "at": "q = (1/9, 0, 1/5)", "equivalent_wavevectors": 4, "frequency_cm-1": 51, "speed_km_per_s": 4.4, "lifetime_ps": 9.0, "percent_of_heat": 1.5}, {"branch": 2, "at": "q = (0, 0, 1/5)", "equivalent_wavevectors": 2, "frequency_cm-1": 22, "speed_km_per_s": 2.7, "lifetime_ps": 36, "percent_of_heat": 1.4}, {"branch": 2, "at": "q = (0, 1/7, 0)", "equivalent_wavevectors": 2, "frequency_cm-1": 22, "speed_km_per_s": 2.8, "lifetime_ps": 32, "percent_of_heat": 1.4}, {"branch": 3, "at": "q = (0, 1/7, 1/5)", "equivalent_wavevectors": 4, "frequency_cm-1": 62, "speed_km_per_s": 5.0, "lifetime_ps": 5.6, "percent_of_heat": 1.2}], "heat_capacity_weighted_anharmonic_linewidth_percent_of_frequency": 2.6, "cubic_forces_at_classical_thermal_displacements_percent_of_harmonic": 22, "four_phonon_percent_of_heat_carrying_phonons_scattering": 11, "tunnelling_percent_of_conductivity": 11}, "ground_state": {"method": "r²SCAN+U", "program": "dft", "energy_above_hull_meV_per_atom": 46, "magnetic_order": "antiferromagnetic"}, "notes_on_the_results": {"notes": ["The conductivity would be 12% higher without four-phonon scattering, and unchanged in the relaxation-time approximation.", "Our own correction for the longest sound waves, which phono3py's mesh samples poorly, gives 9% of the conductivity.", "The grains' walls are taken to scatter every phonon. The conductivity in grains includes 0.38 W/(m K) of tunnelling, which was calculated again with the walls' scattering added to the modes' widths. The values by axis within one grain include tunnelling.", "Tunnelling isn't calculated again for the mean values without four-phonon scattering and with one isotope of each element, but is held at 0.38 W/(m K).", "By the fitted force constants, the lowest optical mode at Γ is 88 cm⁻¹, moving the atoms mostly along a, with 99% of its kinetic energy on Ag; and the lowest mode of the waves that double the cell, at q = (0, 1/2, 1/2), is 49 cm⁻¹, moving the atoms mostly along a, with 57% of its kinetic energy on Ag, 16% on Pd, 14% on O and 13% on Cr. A mode can be low because its atoms are heavy, so these shares needn't show which atom is held most loosely.", "A separate calculation of its harmonic spectrum, by frozen waves, found no imaginary mode at its own wavevectors."]}, "run_times": {"this_property": ["Drawing of randomly displaced supercells: 3 s on 4 vCPUs (AMD EPYC).", "r²SCAN+U single point, 54 runs (spin-polarised): from 34 s (84 atoms, 2×2×2 k-mesh) to 2.8 min (140 atoms, 12 k-points) on 16 vCPUs (AMD EPYC), summing to 63 min.", "PBEsol+U single point (28 atoms, 36 k-points, spin-polarised): 28 s on 4 vCPUs (AMD EPYC).", "PBEsol+U single point, 2 runs (28 atoms, spin-polarised): 19 s (120 k-points) and 34 s (192 k-points) on 16 vCPUs (AMD EPYC).", "PBEsol+U relaxation (28 atoms, 72 k-points, spin-polarised, 5 steps): 22 s on 16 vCPUs (AMD EPYC).", "PBEsol+U single point with band energies, 3 runs (28 atoms, 120 k-points, spin-polarised): from 19 s (bands at 18 k-points) to 33 s (bands at 103 k-points) on 16 vCPUs (AMD EPYC), summing to 72 s.", "PBEsol+U DFPT permittivity and Born charges with their ground state (28 atoms, 120 k-points, further k-points of its own for the field's response, spin-polarised): 3.0 min on 16 vCPUs (AMD EPYC).", "phono3py and FourPhonon, phonon Boltzmann transport with three-phonon scattering and randomly sampled four-phonon processes, after a fit of force constants to given forces (14 atoms, 630 three-phonon q-points): 3.5 min on 16 vCPUs (AMD EPYC).", "Together these used 19 vCPU-hours."]}}